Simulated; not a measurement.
{"formula": "MnZrTe3", "space_group": "P2_1/m", "property": "band gap", "method": {"name": "HSE06, without phonons or spin–orbit coupling", "program": "dft", "known_error": "In our tests on eight chalcogenides of divalent manganese, HSE06 missed the measured gap by 0.3 eV on average, and was about 1 eV too narrow in the one oxide."}, "notes": ["Whether the gap is direct is judged in the zone of the magnetic cell, which is twice as large as the crystal's primitive cell and folds its bands.", "Spin–orbit coupling, which is left out, may narrow or close this gap.", "In our tests on 257 tellurides, it took 0.2 eV off the gap in the median, and up to 0.6.", "HSE06 can hold up moments and open a false gap in a compound that is really a metal, as many with one d electron or a mixed valence are.", "HSE06 with spin–orbit coupling isn't set up here for magnets.", "The remaining notes are on the crystal's structure and ground state.", "The ground state's band edges weren't searched for again with spin–orbit coupling, so its gap with that may be too wide. The ground state's two gaps alone don't show whether spin–orbit coupling has inverted the bands.", "r²SCAN+rVV10 can choose the wrong magnetic order, or give one to a crystal that really has none."], "caution": "The crystal's structure or ground state is in some doubt; see the notes after the results.", "values": {"band_gap_eV": 0.45, "gap_type": "indirect", "least_direct_gap_eV": 0.52, "band_gap_with_spin_orbit_eV": null}, "structure": {"cell": {"a": 8.147, "b": 4.012, "c": 8.221, "beta": 96.16}, "sites": [["Mn", "2e", 0.1325, 0.25, 0.1629], ["Zr", "2e", 0.6196, 0.25, 0.2661], ["Te", "2e", 0.1133, 0.25, 0.8137], ["Te", "2e", 0.3201, 0.25, 0.4683], ["Te", "2e", 0.6234, 0.25, 0.8926]], "relaxed_in": "r²SCAN+rVV10", "starting_structure": "a calculated one from the Alexandria database"}, "ground_state": {"method": "r²SCAN+rVV10", "program": "dft", "energy_above_hull_meV_per_atom": 86, "band_gap_eV": 0.21, "band_gap_with_spin_orbit_eV": 0.09, "magnetic_order": "antiferromagnetic"}, "notes_on_the_results": {"notes": ["The remaining notes are on the crystal's structure and ground state.", "Calculated moments can open a gap as narrow as this crystal's in one that is really a metal, as r²SCAN's do in TaSe₂, though a real gap may also be wider."]}, "run_times": {"this_property": ["HSE06 single point with band energies, 3 runs (20 atoms, 12 k-points, spin-polarised): from 72 s to 85 s (both of those: bands at 6 k-points) on 16 vCPUs (AMD EPYC), summing to 4.0 min.", "PBEsol+U single point, 2 runs (20 atoms, 6 k-points, spin-polarised): 10 to 14 s each on 4 vCPUs (AMD EPYC).", "PBEsol+U search for the lowest filling of the orbitals (20 atoms, 6 k-points, spin-polarised, light settings): 22 s on 4 vCPUs (AMD EPYC).", "Together these used 66 vCPU-minutes."]}}